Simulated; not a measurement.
{"formula": "TaV2S6", "space_group": "P-1", "property": "one free layer's structure and bands, and the energy to peel it off the crystal", "method": {"name": "r²SCAN+rVV10", "program": "dft", "known_error": "Layers with moments or a Hubbard U are all but untested against measurement, and in our tests of r²SCAN+rVV10 on others its exfoliation energies lay within the wide scatter of measurements for three crystals and 35% under the one measurement for a fourth, and of gapless layers only graphene has been compared, whose work function it put 0.3 eV too low."}, "notes": ["The layer's values leave out spin–orbit coupling.", "The free layer keeps the order of spins that it has within the crystal, and no other was tried.", "r²SCAN can give a metal moments that the real one lacks, so the layer's may be false, and so may the bands that it has with them.", "The shortest contact between the crystal's layers is S–S.", "The layer was relaxed with about 14 Å of vacuum between its images, keeping its symmetry, and wasn't tested for distortions or unstable vibrations. Its cell is converged to about 0.3% by its stress, with any steps made between relaxations in fixed cells.", "The space group and the ground state are the bulk crystal's, as are the sizes of the errors in the later notes, though their warnings about the method hold for the layer too.", "The remaining notes are on the crystal's structure and ground state.", "Without a U, r²SCAN+rVV10 can turn an insulating sulfide or selenide with moments into a metal, as r²SCAN did GaV₄S₈ in our tests, though most such metals had no gap in HSE06 either.", "r²SCAN+rVV10 can give a metal moments that are too large, or that the real one lacks, and can choose the wrong order."], "caution": "Some of these results are doubtful; see the notes after them.", "values": {"exfoliation_energy_meV_per_Å2": 20.2, "exfoliation_energy_meV_per_atom": 65, "exfoliation_energy_from_a_better_stacking_meV_per_Å2": 22.3, "layer_band_gap_eV": 0.0, "layer_states_at_fermi_level_per_eV_per_atom": 0.15, "layer_band_overlap_eV": 0.1, "layer_work_function_eV": 5.75, "layer_magnetic_order": "ferromagnetic", "layer_net_moment_μB_per_formula_unit": 2.9, "layer_thickness_between_outermost_nuclei_Å": 3.0, "layer_strain_when_freed_percent": {"least": 0.0, "greatest": 0.2}, "layer_spacing_in_the_crystal_Å": 5.96, "shortest_contact_between_layers_Å": 3.57}, "structure": {"free_layer": {"layer_group_in_its_standard_setting": "p-1", "cell": {"a": 6.724, "b": 8.871, "gamma": 100.98}, "columns": ["element", "x", "y", "height_Å", "moment_within_its_sphere_μB"], "atoms": [["Ta", 0.2579, 0.0271, -0.074, 0.02], ["Ta", 0.7421, 0.9729, 0.074, 0.02], ["V", 0.3936, 0.6434, -0.039, 1.22], ["V", 0.9289, 0.6504, -0.01, 1.34], ["V", 0.0711, 0.3496, 0.01, 1.34], ["V", 0.6064, 0.3566, 0.039, 1.22], ["S", 0.8629, 0.4466, -1.499, -0.08], ["S", 0.0203, 0.1155, -1.447, -0.01], ["S", 0.5384, 0.1164, -1.442, -0.01], ["S", 0.3597, 0.4411, -1.425, -0.09], ["S", 0.691, 0.7655, -1.42, -0.02], ["S", 0.1944, 0.7762, -1.375, -0.04], ["S", 0.8056, 0.2238, 1.375, -0.04], ["S", 0.309, 0.2345, 1.42, -0.02], ["S", 0.6403, 0.5588, 1.425, -0.09], ["S", 0.4616, 0.8836, 1.442, -0.01], ["S", 0.9797, 0.8845, 1.447, -0.01], ["S", 0.1371, 0.5534, 1.499, -0.08]], "relaxed_in": "r²SCAN+rVV10"}, "bulk_crystal": {"cell": {"a": 6.708, "b": 7.085, "c": 7.888, "alpha": 72.43, "beta": 77.63, "gamma": 89.99}, "sites": [["Ta", "2i", 0.2433, 0.471, 0.0219], ["V", "2i", 0.1079, 0.8513, 0.6406], ["V", "2i", 0.4293, 0.1522, 0.35], ["S", "2i", 0.0103, 0.7521, 0.9894], ["S", "2i", 0.1647, 0.3992, 0.34], ["S", "2i", 0.1666, 0.926, 0.3361], ["S", "2i", 0.3317, 0.5938, 0.6737], ["S", "2i", 0.3348, 0.0866, 0.664], ["S", "2i", 0.495, 0.7517, 0.9908]], "relaxed_in": "r²SCAN+rVV10", "starting_structure": "a calculated one from the Alexandria database"}}, "ground_state": {"method": "r²SCAN+rVV10", "program": "dft", "energy_above_hull_meV_per_atom": 13, "magnetic_order": "ferromagnetic", "kind_of_order_is_decided_in_this_method": false}, "notes_on_the_results": {"notes": ["By an estimate from runs of rigid layers, the crystal would gain 2.2 meV/Å² by sliding its layers to another stacking.", "The layer's bands overlap only slightly, and the method makes gaps too narrow, so the real layer may have one.", "The remaining notes are on the crystal's structure and ground state.", "The crystal's relaxation began in space group C2/m with 9 atoms in the primitive cell, and didn't keep that symmetry.", "The magnetic order is undecided, since an order that lay near or below parallel spins in rougher runs has no final run on this structure."]}, "run_times": {"this_property": ["r²SCAN+rVV10 single point, 11 runs (spin-polarised): from 41 s (18 atoms, 63 k-points, cell with vacuum) to 4.4 min (36 atoms, 330 k-points) on 16 vCPUs (AMD EPYC), summing to 38 min.", "r²SCAN+rVV10 relaxation in a fixed cell, 5 runs (36 atoms, 30 k-points, spin-polarised, cell with vacuum): from 2.5 min (6 steps) to 4.6 min (8 steps) on 16 vCPUs (AMD EPYC), summing to 16 min.", "r²SCAN+rVV10 single point with band energies, 3 runs (18 atoms, 63 k-points, spin-polarised, cell with vacuum): from 49 s (bands at 3 k-points) to 93 s (bands at 50 k-points) on 16 vCPUs (AMD EPYC), summing to 3.7 min.", "Together these used 16 vCPU-hours."]}}